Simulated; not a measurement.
{"formula": "Cs2HgZn2Se4", "space_group": "C2/m", "property": "electric field gradients and quadrupole couplings", "method": {"name": "r²SCAN+rVV10", "program": "dft", "known_error": "These runs use's own PAW data, which differ from the ground state's."}, "notes": ["The gradients are for atoms at rest. Vzz is the tensor's principal value of largest size. A coupling is the size of eQVzz/h, for the isotope's tabulated quadrupole moment Q (Stone, IAEA, INDC(NDS)-0833, 2021). A site's number counts its element's sites in the structure's order.", "Spin–orbit coupling is left out, which can move the gradients at and beside Hg. In our tests it moved some heavy elements' by next to nothing, and Bi's in Bi₂Se₃ by over half.", "We haven't compared a gradient at Hg with measurement, so the known error doesn't cover it.", "The remaining notes are on the crystal's structure and ground state.", "The gap in r²SCAN+rVV10 is typically 20 to 30% too narrow, by our tests."], "caution": "Some of these results are doubtful; see the notes after them.", "values": {"sites": {"Cs": {"Vzz_1e21_V_per_m2": 5.85, "asymmetry": 1.0, "isotope": "133Cs", "quadrupole_coupling_size_MHz": 0.485, "highest_NQR_line_MHz": 0.093}, "Hg": {"Vzz_1e21_V_per_m2": 45.9, "asymmetry": 0.07, "Vzz_axis": "at 89° to its shortest bond (to Se)", "isotope": "201Hg", "quadrupole_coupling_size_MHz": 430, "highest_NQR_line_MHz": 215}, "Zn": {"Vzz_1e21_V_per_m2": 2.44, "asymmetry": 0.95, "isotope": "67Zn", "quadrupole_coupling_size_MHz": 7.2, "highest_NQR_line_MHz": 1.92}, "Se1": {"Vzz_1e21_V_per_m2": -6.38, "asymmetry": 0.91}, "Se2": {"Vzz_1e21_V_per_m2": -5.63, "asymmetry": 0.84}}}, "structure": {"cell": {"a": 16.893, "b": 4.069, "c": 8.004, "beta": 108.31}, "sites": [["Cs", "4i", 0.1252, 0, 0.5277], ["Hg", "2a", 0, 0, 0], ["Zn", "4i", 0.3253, 0, 0.0149], ["Se", "4i", 0.2149, 0, 0.172], ["Se", "4i", 0.4692, 0, 0.2075]], "relaxed_in": "r²SCAN+rVV10", "starting_structure": "a calculated one from the Alexandria database"}, "ground_state": {"method": "r²SCAN+rVV10", "program": "dft", "energy_above_hull_meV_per_atom": 51, "magnetic_order": "none"}, "notes_on_the_results": {"notes": ["Where the asymmetry is near 1, Vzz's sign and axis say little."]}, "run_times": {"this_property": ["r²SCAN+rVV10 single point with electric field gradients (9 atoms, 160 k-points): 18 s on 4 vCPUs (Intel Xeon)."]}}